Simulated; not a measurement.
{"subject": "Diffusion of one Ti adatom at an A step (with a square microfacet) of Co(0001)", "series": ["Adatoms at an A step (with a square microfacet) of Co(0001), in which the adatom changes", "Ti adatoms at an A step (with a square microfacet) of metals' close-packed faces, in which the substrate's metal changes"], "substrate": "The cell has Co₁₀₈ and one adatom, in 7.55 × 17.90 Å at 90°, and is 24.5 Å high. It was cut from the hcp crystal (a = 2.516 Å in RPBE, and r²SCAN+rVV10's c/a of 1.626), with close-packed rows along x, and its lowest 54 atoms are held. The slab is the vicinal (1 0 -1 8) face, whose straight steps have no kinks and lie only four or five rows apart. In RPBE the slab's moments of over 0.3 μB are all parallel. The clean slab was relaxed in each semilocal method, also from one random shake, which found nothing lower by over 0.02 eV. No other reconstruction was tried, whatever the real face does.", "method": {"RPBE": "Plane-wave PAW in the DFT code, with a cutoff of 420 eV (the middle of a smooth one), 4 × 2 k-points shifted off Γ, Gaussian smearing of 0.15 eV extrapolated to zero, and a dipole correction. Spin is collinear, with a free moment. Each site and saddle is converged to 0.03 eV/Å on DFT's own forces, and each saddle's DFT curvature along its path is negative or nearly zero, unless a doubt says otherwise. Forces had an SCF tolerance of 1e-6 eV an atom, which is looser than the default. Each energy had the default, and the program's search for lower electronic states. In a magnetic slab that search keeps the order of the slab's moments.", "r²SCAN+rVV10": "Converged in the same way at its own lattice constant (-2.1%), with a cutoff of 510 eV. RPBE's points didn't give its barriers, so it had a search of its own, from those paths.", "search": "The learned potential PET-OMat-S v1.0.0, corrected to this case's 73 RPBE points, proposed the structures. From 16 unlike places it found 4 sites and traced 3 paths between sites, and 2 exchanges with one surface atom, of which DFT followed the lowest if it came within about 0.6 eV of the hops. Every energy here is DFT's, but which sites a saddle joins, and the stability of each point in other directions, rest on that corrected potential.", "left_out": "The energies have no zero-point or thermal part, and no spin–orbit coupling. The cell is neutral, and the surface has no defects but those named."}, "known_errors": ["Against 5 measured barriers along steps, r²SCAN+rVV10's median error is 35% (0.27 eV), and against 10 measured Ehrlich–Schwoebel barriers it is 0.15 eV (120% of their mean size), with 0.68 eV the worst. PBEsol's are 39% and 136%, and RPBE's 30% and 98%. Always guessing the median measured value would err by 18% and 0.05 eV (44%), so both miss our marks. It was noticed afterwards that one measured descent probably counts from a trap at the step's brink. Counted so, r²SCAN+rVV10's median error falls to 0.10 eV (85%), which still misses. Real steps have kinks, at which descent can be easier. On flat faces, mostly of metals, r²SCAN+rVV10's barriers have a median error of 26% against 87 measurements, which misses our mark of 20%.", "Against 26 measured adsorption energies of metal atoms, nearly all on metals, r²SCAN+rVV10's median error is 26% (0.53 eV; always guessing the measured median gives 15%), and it binds too strongly in 21. That misses our mark of 10%.", "A harder search from other starts, begun on another potential, was made for 7 random cases of this sort (1 slower one had not ended, and may do worse). It changed none of 27 barriers by over 0.03 eV, and 1 more had a value in only one of the searches. Rearranged structures are only met by chance, and it met one over 0.1 eV below the usual search's lowest in none of those cases.", "In 4 random cases at steps, one more layer with a finer k-mesh and more vacuum changed barriers by a mean of 0.02 eV (4% of their mean size) and at most 0.05 eV, and adsorption energies by a mean of 0.01 eV (1% or less of their mean size) and at most 0.01 eV. It changed one case's Ehrlich–Schwoebel barriers by more, from +0.09 to -0.06 eV by a hop, and from -0.07 to -0.16 by exchange. Wider terraces weren't tried. "], "meanings": "An adsorption energy is from the clean slab and the free atom, and is negative where the atom binds. The terrace's hop runs along the step, between the first and second rows behind the edge's own. A barrier for descending counts from the lowest site at the brink, or from the terrace's if the brink has none. An Ehrlich–Schwoebel barrier is the descent's saddle less that of the terrace's hop. In an exchange the adatom takes the place of an atom of the edge, and pushes it out to the step's foot. Exchange on the terrace and along the foot isn't covered, though on some (100) faces it is the terrace's easier move.", "energies_eV": {"barrier for hopping on the terrace": {"RPBE": 0.159, "r²SCAN+rVV10": 0.125}, "barrier for hopping along the step's foot": {"RPBE": 0.22, "r²SCAN+rVV10": 0.113}, "barrier for descending by a hop": {"r²SCAN+rVV10": 0.825}, "Ehrlich–Schwoebel barrier, by a hop": {"r²SCAN+rVV10": 1.117}, "barrier for descending by exchange": {"RPBE": 0.316, "r²SCAN+rVV10": 0.386}, "Ehrlich–Schwoebel barrier, by exchange": {"RPBE": 0.503, "r²SCAN+rVV10": 0.678}, "energy at the step's foot, from the terrace": {"RPBE": -0.562, "r²SCAN+rVV10": -0.472}, "adsorption energy at the step's foot": {"RPBE": -5.365, "r²SCAN+rVV10": -5.41}}, "not_found": ["RPBE has no barrier for descending by a hop, as it didn't converge on a saddle at the top of the path."], "rates_per_second": {"about": "At 25, 100, 250 and 400 °C, for crossing one copy of that saddle from the site that its barrier counts from, by transition-state theory with no tunnelling or recrossing. Every method takes RPBE's prefactors, which treat the adatom alone, on a held slab, as a quantum harmonic oscillator. The prefactors haven't been checked against measurements, and an error of 0.1 eV in a barrier changes a rate 49-fold at 25 °C and 5.6-fold at 400 °C.", "hopping on the terrace": {"prefactor": "2.6e12, 2.6e12, 2.6e12, 2.6e12 (from vibrations of 2.4, 2.7 and 7.5 THz at the site, and 2.6 and 7.3 THz across the saddle)", "note": "The barrier is under 3 kT from 250 °C in r²SCAN+rVV10, and from 400 °C in RPBE. The motion is then no longer by separate hops, and the rate is only a scale.", "RPBE": "5.4e9, 1.9e10, 7.6e10, 1.7e11", "r²SCAN+rVV10": "2.0e10, 5.4e10, 1.6e11, 3.0e11"}, "hopping along the step's foot": {"prefactor": "2.4e12, 2.4e12, 2.4e12, 2.4e12 (from vibrations of 2.3, 3.0 and 6.4 THz at the site, and 2.8 and 6.6 THz across the saddle)", "note": "The barrier is under 3 kT from 250 °C in r²SCAN+rVV10. The motion is then no longer by separate hops, and the rate is only a scale.", "RPBE": "4.6e8, 2.6e9, 1.8e10, 5.4e10", "r²SCAN+rVV10": "3.0e10, 7.1e10, 2.0e11, 3.4e11"}, "descending by a hop": {"prefactor": "2.6e12, 2.6e12, 2.6e12, 2.6e12 (assumed to be that for hopping on the terrace, so these rates may be tenfold off or more)", "r²SCAN+rVV10": "3.0e-2, 1.9e1, 2.9e4, 1.7e6"}, "descending by exchange": {"prefactor": "2.6e12, 2.6e12, 2.6e12, 2.6e12 (assumed to be that for hopping on the terrace, so these rates may be tenfold off or more)", "RPBE": "1.2e7, 1.4e8, 2.4e9, 1.1e10", "r²SCAN+rVV10": "7.8e5, 1.6e7, 5.0e8, 3.3e9"}}, "sites_and_saddles_in_RPBE": {"terrace site": {"nearest_neighbours_A": "1 Co at 2.26, 2 Co at 2.27", "distance_beyond_the_edge's_row_A": -2.89, "height_over_the_edge's_row_A": 1.77, "most_displaced_atom_of_the_slab": "Co, by 0.06 Å", "adatom's_Bader_charge_e": 0.94, "adatom's_Hirshfeld_moment_muB_along_the_top_layer's": -1.14, "change_in_the_work_function_eV": -0.58, "atoms_around_the_adatom_A": "Ti 0.00 0.00 0.00; Co 0.00 -1.05 -2.00; Co -1.29 1.14 -1.48; Co 1.30 1.14 -1.48; Co -2.50 -0.98 -1.94; Co 2.50 -0.98 -1.94; Co 0.00 3.16 -1.05; Co 0.00 0.87 -3.59; Co -1.26 -3.11 -2.46; Co 1.26 -3.11 -2.46"}, "saddle on the terrace": {"energy_over_the_terrace_site_eV": 0.159, "nearest_neighbours_A": "1 Co at 2.20, 1 Co at 2.24, 1 Co at 2.47", "distance_beyond_the_edge's_row_A": -3.37, "height_over_the_edge's_row_A": 1.8, "most_displaced_atom_of_the_slab": "Co, by 0.06 Å", "adatom's_Bader_charge_e": 0.93, "adatom's_Hirshfeld_moment_muB_along_the_top_layer's": -1.21, "change_in_the_work_function_eV": -0.58, "adatom's_rough_share_of_the_motion_along_the_path": 0.93, "atoms_around_the_adatom_A": "Ti 0.00 0.00 0.00; Co -0.30 1.65 -1.43; Co 1.01 -0.56 -1.92; Co -1.54 -0.53 -1.86; Co 2.21 1.56 -1.39; Co -2.80 1.57 -1.41; Co -0.28 -2.64 -2.36; Co 0.98 1.34 -3.52; Co 0.97 3.68 -0.99; Co 3.50 -0.52 -1.89; Co -1.54 1.34 -3.53; Co -0.28 -0.78 -3.99; Co -1.55 3.70 -1.00"}, "site at the brink": {"energy_over_the_terrace_site_eV": 0.346, "nearest_neighbours_A": "1 Co at 2.13, 2 Co at 2.37", "distance_beyond_the_edge's_row_A": -0.97, "height_over_the_edge's_row_A": 1.75, "most_displaced_atom_of_the_slab": "Co, by 0.09 Å", "adatom's_Bader_charge_e": 0.89, "adatom's_Hirshfeld_moment_muB_along_the_top_layer's": -1.22, "change_in_the_work_function_eV": -0.56, "atoms_around_the_adatom_A": "Ti 0.00 0.00 0.00; Co 0.00 -0.84 -1.96; Co -1.30 1.36 -1.44; Co 1.31 1.36 -1.44; Co -2.49 -0.73 -1.88; Co 2.50 -0.73 -1.88; Co 0.00 1.13 -3.51; Co -1.26 -2.87 -2.39; Co 1.27 -2.87 -2.39"}, "saddle of the descent by exchange": {"energy_over_the_terrace_site_eV": 0.663, "nearest_neighbours_A": "1 Co at 2.17, 1 Co at 2.32, 1 Co at 2.38", "distance_beyond_the_edge's_row_A": -0.64, "height_over_the_edge's_row_A": 1.16, "most_displaced_atom_of_the_slab": "Co, by 1.18 Å, with its neighbours 1 Ti at 2.17, 1 Co at 2.22 Å", "adatom's_Bader_charge_e": 0.97, "adatom's_Hirshfeld_moment_muB_along_the_top_layer's": -0.97, "change_in_the_work_function_eV": -0.38, "adatom's_rough_share_of_the_motion_along_the_path": 0.2, "atoms_around_the_adatom_A": "Ti 0.00 0.00 0.00; Co -0.54 1.95 -0.79; Co 1.23 -1.33 -1.45; Co -1.35 -1.32 -1.44; Co 2.42 0.87 -0.94; Co -2.61 0.79 -0.94; Co 1.15 0.68 -2.91; Co -1.29 0.68 -2.94; Co -0.07 -1.45 -3.52; Co -0.06 -3.35 -1.90; Co 0.01 2.90 -2.72; Co 3.69 -1.24 -1.42"}, "site at the step's foot": {"energy_over_the_terrace_site_eV": -0.562, "nearest_neighbours_A": "1 Co at 2.36, 1 Co at 2.37, 1 Co at 2.39, 1 Co at 2.60, 1 Co at 2.61", "distance_beyond_the_edge's_row_A": 2.27, "height_over_the_edge's_row_A": -0.09, "most_displaced_atom_of_the_slab": "Co, by 0.06 Å", "adatom's_Bader_charge_e": 1.04, "adatom's_Hirshfeld_moment_muB_along_the_top_layer's": -1.13, "change_in_the_work_function_eV": -0.27, "atoms_around_the_adatom_A": "Ti 0.00 0.00 0.00; Co -1.28 -0.34 -1.95; Co 1.30 -0.34 -1.95; Co 0.01 1.84 -1.52; Co -1.25 -2.24 -0.42; Co 1.26 -2.24 -0.42; Co -2.49 1.78 -1.50; Co 2.51 1.78 -1.50; Co 0.01 -2.45 -2.46; Co 0.01 0.82 -3.76"}, "saddle along the step's foot": {"energy_over_the_terrace_site_eV": -0.342, "nearest_neighbours_A": "1 Co at 2.19, 1 Co at 2.42, 2 Co at 2.56", "distance_beyond_the_edge's_row_A": 2.43, "height_over_the_edge's_row_A": -0.08, "most_displaced_atom_of_the_slab": "Co, by 0.16 Å", "adatom's_Bader_charge_e": 1.03, "adatom's_Hirshfeld_moment_muB_along_the_top_layer's": -1.2, "change_in_the_work_function_eV": -0.27, "adatom's_rough_share_of_the_motion_along_the_path": 0.93, "atoms_around_the_adatom_A": "Ti 0.00 0.00 0.00; Co 0.00 -0.50 -2.13; Co 0.00 -2.38 -0.48; Co -1.26 1.64 -1.52; Co 1.26 1.64 -1.52; Co -2.50 -0.46 -1.91; Co 2.50 -0.46 -1.91; Co -2.49 -2.36 -0.44; Co 2.49 -2.36 -0.44; Co -1.27 -2.60 -2.52; Co 1.27 -2.60 -2.52; Co 0.00 3.72 -1.08; Co -1.27 0.68 -3.82; Co 1.27 0.68 -3.82"}}, "clean_surface": {"work_function_eV": {"RPBE": 4.43, "r²SCAN+rVV10": 4.72}, "largest_Hirshfeld_moment_of_an_atom_muB": {"RPBE": 1.9, "r²SCAN+rVV10": 2.0}}, "free_atom": {"moment_muB": {"RPBE": 3.7, "r²SCAN+rVV10": 4.0}, "note": "Each is that method's lowest state, while the real atom has 2 unpaired electrons (by ASE's table)."}, "run_times": ["r²SCAN+rVV10 relaxation of a bulk metal in the DFT code (2 atoms): 14 s on 8 vCPUs (AMD EPYC).", "r²SCAN+rVV10 relaxation of a clean slab (108 atoms): 966 s on 16 vCPUs (AMD EPYC).", "RPBE relaxation of a bulk metal in the DFT code (2 atoms): 13 s on 8 vCPUs (AMD EPYC).", "RPBE relaxation of a clean slab, 2 runs (108 atoms): 85 to 356 s each on 16 vCPUs (AMD EPYC).", "search for sites and paths on the learned potential PET-OMat-S v1.0.0 (109 atoms): 258 s on 8 vCPUs (Intel Xeon).", "RPBE single points that steer the search in the DFT code, 8 runs (109 atoms): 315 to 1,759 s each on 16 vCPUs (AMD EPYC, Intel Xeon).", "search for sites and paths on the learned potential PET-OMat-S v1.0.0, corrected to the DFT points so far, 9 runs (109 atoms): 240 to 630 s each on 8 vCPUs (AMD EPYC, Intel Xeon).", "RPBE points that settle a minimum, and its search for lower states, in the DFT code, 3 runs (109 atoms): 717 to 7,064 s each on 16 vCPUs (AMD EPYC, Intel Xeon).", "RPBE points that settle a saddle, and its search for lower states, in the DFT code, 5 runs (109 atoms): 1,731 to 4,918 s each on 16 vCPUs (AMD EPYC, AMD EPYC 9755, Intel Xeon, Intel Xeon Platinum 8488C).", "RPBE single point of a clean slab, with the search for lower states, in the DFT code (108 atoms): 339 s on 16 vCPUs (AMD EPYC).", "RPBE states of a free atom in the DFT code (1 atoms): 65 s on 8 vCPUs (AMD EPYC).", "RPBE single points for the adatom's vibrations in the DFT code, 4 runs (109 atoms): 1,123 to 2,195 s each on 16 vCPUs (AMD EPYC 9755, Intel Xeon, Intel Xeon 6975P-C).", "r²SCAN+rVV10 single point of a clean slab, with the search for lower states, in the DFT code (108 atoms): 1,022 s on 16 vCPUs (AMD EPYC).", "r²SCAN+rVV10 states of a free atom in the DFT code (1 atoms): 75 s on 8 vCPUs (AMD EPYC).", "r²SCAN+rVV10 points that settle a minimum, and its search for lower states, in the DFT code, 3 runs (109 atoms): 1,217 to 2,931 s each on 32 vCPUs (AMD EPYC, Intel Xeon).", "r²SCAN+rVV10 points that settle a saddle, and its search for lower states, in the DFT code, 3 runs (109 atoms): 1,503 to 7,983 s each on 32 vCPUs (AMD EPYC, AMD EPYC 9755, Intel Xeon).", "single points that steer the search, in the DFT code, with no result as it ran out of memory: 1,894 s on 16 vCPUs (Intel Xeon).", "r²SCAN+rVV10 single points that steer the search in the DFT code (109 atoms): 963 s on 32 vCPUs (AMD EPYC).", "r²SCAN+rVV10 points that settle a minimum, and its search for lower states, in the DFT code, 2 runs (109 atoms): 1,411 to 2,687 s each on 16 vCPUs (AMD EPYC).", "r²SCAN+rVV10 points that settle a saddle, and its search for lower states, in the DFT code, 2 runs (109 atoms): 3,520 to 5,623 s each on 16 vCPUs (AMD EPYC, Intel Xeon)."]}